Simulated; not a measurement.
{"subject": "Diffusion of Zn in place of Ti, with one Ti vacancy, along the (113) twin boundary of TiSi2 (C54)", "series": ["Vacancies, alone or with a guest, diffusing along the (113) twin boundary of TiSi2 (C54), in which the moving element changes", "Diffusion of Zn in place of Ti, with one Ti vacancy, along grain boundaries of TiSi2 (C54), in which the boundary changes"], "method": "Plane-wave PAW r²SCAN, at a cutoff of 360 eV, with no spin–orbit coupling, zero-point energy, tunnelling or entropy. The periodic cell has 144 sites and one defect, 8.3 Å from its images. Its size is fixed, as are the atoms at its second boundary, 14.3 Å away. The perfect crystal's cell has 96 sites, and meshes that are about as dense. The perfect crystal's lowest form was also relaxed in r²SCAN in a cell of 384 sites. That changes its lowest energy by -0.11 eV in r²SCAN, and the segregation energies count from there. PBEsol and RPBE take r²SCAN's change. The perfect crystal's barriers are still the smaller cell's. A learned potential proposed the defect's forms and the hops between them, some of several atoms at once, within about 4.5 Å of the boundary. An optimiser of ours then relaxed on r²SCAN's forces the forms that might be lowest, and the forms and saddles of the lowest routes, aiming at 0.03 eV/Å, on 5 k-points and with a Gaussian smearing of 0.25 eV. Those runs had no spin. It passed by those of the host's hops that the potential, corrected by the case's DFT results, put about 0.3 eV or more under their route's top. For some lesser hop it found only a path that stays under the route's top, and no saddle. Hops in which atoms pass from site to site in a ring round the cell, or that take an antisite about half its width from the rest of the defect, were left out. Each relaxed hop was traced from end to end, in steps that move no atom by more than about 1 Å, so a short one may have no points but its ends and its top. No frequencies were calculated. Each energy is a single point on 28 k-points, with a search for lower electronic states, extrapolated from a smearing of 0.15 eV. There the program solves a few k-points and interpolates to the rest, and the search's trials take a coarser mesh. The other methods are such single points on r²SCAN's deciding structures, on 28 k-points, scaled to their own volume of TiSi2: PBEsol (330 eV, lengths × 0.996) and RPBE (330 eV, lengths × 1.0114). Lengths, charges and moments are r²SCAN's. A route is a chain of hops that carries Zn on without end, at least partly along the named direction, and its migration barrier is its highest point over that defect's lowest form. A guest and its vacancy or extra atom travel together, within about half the cell's width, so routes on which they part are left out. Of the host's atoms only Ti was sent from site to site, so forms and routes with antisites weren't sought, though any that turned up count. They could raise or lower the barrier. Each migration barrier counts from the lowest state in its own cell, so where the boundary binds the mover it can have a higher one than the crystal and still carry more.", "known_errors": "In random cases without a gap, a second search, twice as hard and on another potential, changed the easiest direction's value by 0.03 eV on average (2% of the mean value), and by over 0.1 eV in 4 of 32, and the other direction's by 0.02 eV on average (1% of the mean value), and by over 0.1 eV in 3 of 32. In tests, mostly of metals' grain boundaries, a new search in a cell of about twice the area changed the easiest direction's value by 0.15 eV on average (8% of the mean value), and by over 0.1 eV in 7 of 12, and the other direction's by 0.13 eV on average (6% of the mean value), and by over 0.1 eV in 3 of 11. One ordered boundary or interface at 0 K isn't a real one, which is more disordered and has many routes. ", "lab_check": "Too few measurements could be compared to pass or fail our migration barriers in conducting compounds. The mean error of r²SCAN was 1.56 eV for 3 loosely measured activation energies of guests in films of TiN (205% of their size, with all of ours too high). Such measurements disagree widely, and a film may have open gaps between its grains.", "clean_boundary": {"method": "r²SCAN", "crystal": "C54", "disorientation_deg": 68.98, "energy_J_m2": 1.369, "excess_volume_A": 0.21, "roomiest_hole_radius_A": 2.13, "roomiest_hole_radius_in_the_bulk_A": 1.74, "repeat_in_coincidence_cells": 1, "found_by": "A search of 7,218 trials on interatomic potentials, ranked by the learned PET-MAD, varied the grains' slide, the boundary's number of atoms and its repeat, at the crystal's composition. r²SCAN relaxed the lowest candidates, and this is the lowest of those that ended soundly, or the simplest that ties with it. Another form lies within 3% of its energy."}, "doubts": ["At the boundary a lone Ti vacancy's lowest route passes through antisites in r²SCAN. Those weren't sought systematically beside the guest, so the guest's barrier may be too high, and its values don't compare with that vacancy's.", "Some of these results are doubtful; see the notes after them."], "in_the_perfect_crystal": [{"defect": "Zn in place of Ti, with one Ti vacancy", "searched": {"PET-MAD": {"starts": 30, "forms": 15, "paths": 126}, "r²SCAN": {"forms": 9, "paths": 4, "further_tops_looked_at": 2}}, "forms": [{"form": "A", "Zn": {"neighbours_A": {"Si": [2.58, 2.6, 2.62, 2.63, 2.82, 2.85, 2.87, 2.88, 2.89, 2.92], "Ti": [3.14, 3.16, 3.2]}, "next_atom_beyond_those_A": 4.13, "Voronoi_volume_A3": 15.5, "from_the_nearest_Ti_site_A": 0.06, "Bader_charge_e": 0.25}, "emptiest_Ti_site_before_it_was_emptied": {"neighbours_A": {"Si": [2.55, 2.55, 2.55, 2.55, 2.74, 2.74, 2.74, 2.74, 2.78, 2.78], "Ti": [3.19, 3.19, 3.19, 3.19]}, "next_atom_beyond_those_A": 4.18, "Voronoi_volume_A3": 14.0}, "nearest_atom_to_that_site_now_A": 2.41, "Zn_to_that_A": 3.24, "over_the_lowest_form_eV": {"r²SCAN": 0.0}}, {"form": "B", "Zn": {"neighbours_A": {"Si": [2.57, 2.58, 2.6, 2.63, 2.83, 2.85, 2.88, 2.9, 2.92, 2.99], "Ti": [3.18, 3.18, 3.18, 3.24]}, "next_atom_beyond_those_A": 4.16, "Voronoi_volume_A3": 15.4, "from_the_nearest_Ti_site_A": 0.02, "Bader_charge_e": 0.27}, "emptiest_Ti_site_before_it_was_emptied": {"neighbours_A": {"Si": [2.55, 2.55, 2.55, 2.55, 2.74, 2.74, 2.74, 2.74, 2.78, 2.78], "Ti": [3.19, 3.19, 3.19, 3.19]}, "next_atom_beyond_those_A": 4.18, "Voronoi_volume_A3": 14.0}, "nearest_atom_to_that_site_now_A": 2.28, "Zn_to_that_A": 4.63, "over_the_lowest_form_eV": {"r²SCAN": 0.08}}, {"form": "C", "Zn": {"neighbours_A": {"Si": [2.58, 2.65, 2.66, 2.73, 2.78, 2.82, 2.83, 2.87, 2.96, 2.98], "Ti": [3.12, 3.13, 3.19, 3.31]}, "next_atom_beyond_those_A": 4.06, "Voronoi_volume_A3": 15.6, "from_the_nearest_Ti_site_A": 0.12, "Bader_charge_e": 0.26}, "emptiest_Ti_site_before_it_was_emptied": {"neighbours_A": {"Si": [2.55, 2.55, 2.55, 2.55, 2.74, 2.74, 2.74, 2.74, 2.78, 2.78], "Ti": [3.19, 3.19, 3.19, 3.19]}, "next_atom_beyond_those_A": 4.18, "Voronoi_volume_A3": 14.0}, "nearest_atom_to_that_site_now_A": 2.2, "Zn_to_that_A": 4.78, "over_the_lowest_form_eV": {"r²SCAN": 0.14}}, {"form": "D", "Zn": {"neighbours_A": {"Si": [2.24, 2.28, 2.46, 2.47], "Ti": [2.72, 2.73]}, "next_atom_beyond_those_A": 3.06, "Voronoi_volume_A3": 16.3, "from_the_nearest_Ti_site_A": 2.16}, "emptiest_Ti_site_before_it_was_emptied": {"neighbours_A": {"Si": [2.55, 2.55, 2.55, 2.55, 2.74, 2.74, 2.74, 2.74, 2.78, 2.78], "Ti": [3.19, 3.19, 3.19, 3.19]}, "next_atom_beyond_those_A": 4.18, "Voronoi_volume_A3": 14.0}, "nearest_atom_to_that_site_now_A": 2.42, "Zn_to_that_A": 3.02, "host_atoms_well_off_their_sites": 1, "over_the_lowest_form_eV": {"r²SCAN": 2.51}}], "main_hops": [{"hop": 1, "between_forms": ["D", "C"], "atoms_that_move_A": [["Zn", 2.92], ["Si", 1.57]], "Zn_at_the_top": {"neighbours_A": {"Si": [2.29, 2.41, 2.62, 2.67, 2.82], "Ti": [2.49]}, "next_atom_beyond_those_A": 2.96, "Voronoi_volume_A3": 17.0, "Bader_charge_e": 0.04}, "top_over_its_two_ends_eV": {"r²SCAN": [0.08, 2.45]}, "top_over_the_lowest_form_eV": {"r²SCAN": 2.59}}, {"hop": 2, "between_forms": ["B", "C"], "atoms_that_move_A": [["Ti", 3.27]], "Ti_at_the_top": {"neighbours_A": {"Si": [2.41, 2.45, 2.46, 2.49]}, "next_atom_beyond_those_A": 2.89, "Voronoi_volume_A3": 17.9, "Bader_charge_e": 1.23}, "top_over_its_two_ends_eV": {"r²SCAN": [3.76, 3.7]}, "top_over_the_lowest_form_eV": {"r²SCAN": 3.84}}], "lowest_route_in_any_direction": {"hops_in_a_repeat": 10, "repeat_A": 4.88, "highest_hop": 2, "migration_barrier_eV": {"r²SCAN": 3.84, "PBEsol": 3.86, "RPBE": 3.57}}}], "at_the_boundary": [{"defect": "Zn in place of Ti, with one Ti vacancy", "searched": {"PET-MAD": {"starts": 126, "forms": 244, "paths": 580}, "r²SCAN": {"forms": 61, "paths": 34, "further_tops_looked_at": 86}}, "forms": [{"form": "A", "Zn": {"height_A": 1.26, "neighbours_A": {"Si": [2.53, 2.55, 2.57, 2.58, 2.65, 2.77, 3.01, 3.12], "Ti": [2.98, 3.14, 3.17]}, "next_atom_beyond_those_A": 3.45, "Voronoi_volume_A3": 16.5, "from_the_nearest_Ti_site_A": 0.42, "Bader_charge_e": 0.14}, "emptiest_Ti_site_before_it_was_emptied": {"height_A": 1.2, "neighbours_A": {"Si": [2.51, 2.51, 2.54, 2.63, 2.64, 2.65, 2.68, 2.86]}, "next_atom_beyond_those_A": 3.15, "Voronoi_volume_A3": 15.1}, "nearest_atom_to_that_site_now_A": 1.47, "Zn_to_that_A": 4.42, "host_atoms_well_off_their_sites": 2, "over_the_lowest_form_eV": {"r²SCAN": 0.0}}, {"form": "B", "Zn": {"height_A": 1.36, "neighbours_A": {"Si": [2.46, 2.46, 2.59, 2.6, 2.71, 2.88, 2.88, 2.91], "Ti": [3.04]}, "next_atom_beyond_those_A": 3.14, "Voronoi_volume_A3": 15.5, "from_the_nearest_Ti_site_A": 0.33, "Bader_charge_e": 0.11}, "emptiest_Ti_site_before_it_was_emptied": {"height_A": 1.2, "neighbours_A": {"Si": [2.51, 2.51, 2.54, 2.63, 2.64, 2.65, 2.68, 2.86]}, "next_atom_beyond_those_A": 3.15, "Voronoi_volume_A3": 15.1}, "nearest_atom_to_that_site_now_A": 1.55, "Zn_to_that_A": 4.75, "host_atoms_well_off_their_sites": 3, "over_the_lowest_form_eV": {"r²SCAN": 0.02}}, {"form": "C", "Zn": {"height_A": 1.41, "neighbours_A": {"Si": [2.41, 2.49, 2.5, 2.52, 2.54]}, "next_atom_beyond_those_A": 2.83, "Voronoi_volume_A3": 15.5, "from_the_nearest_Ti_site_A": 0.39, "Bader_charge_e": 0.0}, "emptiest_Ti_site_before_it_was_emptied": {"height_A": 1.2, "neighbours_A": {"Si": [2.51, 2.51, 2.54, 2.63, 2.64, 2.65, 2.68, 2.86]}, "next_atom_beyond_those_A": 3.15, "Voronoi_volume_A3": 15.1}, "nearest_atom_to_that_site_now_A": 1.45, "Zn_to_that_A": 4.71, "host_atoms_well_off_their_sites": 3, "over_the_lowest_form_eV": {"r²SCAN": 0.04}}, {"form": "D", "Zn": {"height_A": 1.4, "neighbours_A": {"Si": [2.43, 2.46, 2.53, 2.6, 2.61, 2.8, 2.85]}, "next_atom_beyond_those_A": 3.11, "Voronoi_volume_A3": 15.7, "from_the_nearest_Ti_site_A": 0.32}, "emptiest_Ti_site_before_it_was_emptied": {"height_A": 1.2, "neighbours_A": {"Si": [2.51, 2.51, 2.54, 2.63, 2.64, 2.65, 2.68, 2.86]}, "next_atom_beyond_those_A": 3.15, "Voronoi_volume_A3": 15.1}, "nearest_atom_to_that_site_now_A": 1.71, "Zn_to_that_A": 4.74, "host_atoms_well_off_their_sites": 1, "over_the_lowest_form_eV": {"r²SCAN": 0.06}}, {"form": "E", "Zn": {"height_A": 1.21, "neighbours_A": {"Si": [2.51, 2.55, 2.56, 2.64, 2.68, 2.85, 3.05], "Ti": [2.96, 2.98, 3.03]}, "next_atom_beyond_those_A": 3.36, "Voronoi_volume_A3": 16.6, "from_the_nearest_Ti_site_A": 0.55, "Bader_charge_e": 0.14}, "emptiest_Ti_site_before_it_was_emptied": {"height_A": 1.2, "neighbours_A": {"Si": [2.51, 2.51, 2.54, 2.63, 2.64, 2.65, 2.68, 2.86]}, "next_atom_beyond_those_A": 3.15, "Voronoi_volume_A3": 15.1}, "nearest_atom_to_that_site_now_A": 2.23, "Zn_to_that_A": 4.37, "host_atoms_well_off_their_sites": 4, "over_the_lowest_form_eV": {"r²SCAN": 0.24}}, {"form": "F", "Zn": {"height_A": 1.37, "neighbours_A": {"Si": [2.41, 2.53, 2.53, 2.64, 2.83, 2.84, 2.96, 3.07], "Ti": [3.0, 3.04]}, "next_atom_beyond_those_A": 3.12, "Voronoi_volume_A3": 15.9, "from_the_nearest_Ti_site_A": 0.33, "Bader_charge_e": 0.15}, "emptiest_Ti_site_before_it_was_emptied": {"height_A": 0.5, "neighbours_A": {"Si": [2.56, 2.58, 2.63, 2.65, 2.66, 2.7, 2.73, 2.8, 2.91, 2.96]}, "next_atom_beyond_those_A": 3.24, "Voronoi_volume_A3": 15.3}, "nearest_atom_to_that_site_now_A": 2.18, "Zn_to_that_A": 4.74, "host_atoms_well_off_their_sites": 2, "over_the_lowest_form_eV": {"r²SCAN": 0.56}}, {"form": "G", "Zn": {"height_A": 0.66, "neighbours_A": {"Si": [2.33, 2.45, 2.48, 2.62, 2.66], "Ti": [2.61, 2.85]}, "next_atom_beyond_those_A": 3.0, "Voronoi_volume_A3": 15.9, "from_the_nearest_Ti_site_A": 1.64, "Bader_charge_e": -0.01}, "emptiest_Ti_site_before_it_was_emptied": {"height_A": 1.2, "neighbours_A": {"Si": [2.51, 2.51, 2.54, 2.63, 2.64, 2.65, 2.68, 2.86]}, "next_atom_beyond_those_A": 3.15, "Voronoi_volume_A3": 15.1}, "nearest_atom_to_that_site_now_A": 2.29, "Zn_to_that_A": 3.57, "host_atoms_well_off_their_sites": 2, "over_the_lowest_form_eV": {"r²SCAN": 0.71}}, {"form": "H", "Zn": {"height_A": 0.64, "neighbours_A": {"Si": [2.32, 2.36, 2.41, 2.44, 2.51]}, "next_atom_beyond_those_A": 2.91, "Voronoi_volume_A3": 16.4, "from_the_nearest_Ti_site_A": 2.38, "Bader_charge_e": -0.03}, "emptiest_Ti_site_before_it_was_emptied": {"height_A": 1.2, "neighbours_A": {"Si": [2.51, 2.51, 2.54, 2.63, 2.64, 2.65, 2.68, 2.86]}, "next_atom_beyond_those_A": 3.15, "Voronoi_volume_A3": 15.1}, "nearest_atom_to_that_site_now_A": 1.94, "Zn_to_that_A": 2.82, "host_atoms_well_off_their_sites": 1, "over_the_lowest_form_eV": {"r²SCAN": 1.24}}, {"form": "I", "Zn": {"height_A": 0.66, "neighbours_A": {"Si": [2.6, 2.64, 2.66, 2.68, 2.74, 2.74, 2.77, 3.18], "Ti": [2.95, 3.07]}, "next_atom_beyond_those_A": 3.3, "Voronoi_volume_A3": 16.7, "from_the_nearest_Ti_site_A": 0.23, "Bader_charge_e": 0.22}, "antisites": ["Ti on Si, 2.6 Å from the empty site"], "atoms_between_sites": ["Si", "Si"], "element_of_the_empty_site": "Ti", "emptiest_Ti_site_before_it_was_emptied": {"height_A": 1.96, "neighbours_A": {"Si": [2.47, 2.54, 2.59, 2.59, 2.62, 2.71, 2.73, 2.79, 2.8, 2.91], "Ti": [3.12, 3.13, 3.23]}, "next_atom_beyond_those_A": 4.03, "Voronoi_volume_A3": 14.3}, "nearest_atom_to_that_site_now_A": 2.09, "Zn_to_that_A": 4.72, "host_atoms_well_off_their_sites": 2, "over_the_lowest_form_eV": {"r²SCAN": 1.95}}, {"form": "J", "Zn": {"height_A": 0.75, "neighbours_A": {"Si": [2.51, 2.62, 2.62, 2.76, 2.77, 2.8, 2.84, 2.92, 3.04, 3.32], "Ti": [2.96, 3.09, 3.19]}, "next_atom_beyond_those_A": 3.88, "Voronoi_volume_A3": 16.0, "from_the_nearest_Ti_site_A": 0.48, "Bader_charge_e": 0.18}, "emptiest_Ti_site_before_it_was_emptied": {"height_A": 1.33, "neighbours_A": {"Si": [2.52, 2.55, 2.55, 2.57, 2.62, 2.8, 2.82, 2.86], "Ti": [3.13]}, "next_atom_beyond_those_A": 3.24, "Voronoi_volume_A3": 15.9}, "nearest_atom_to_that_site_now_A": 1.41, "Zn_to_that_A": 3.7, "host_atoms_well_off_their_sites": 2, "over_the_lowest_form_eV": {"r²SCAN": 2.04}}, {"form": "K", "Zn": {"height_A": 1.34, "neighbours_A": {"Si": [2.43, 2.5, 2.54, 2.61, 2.69, 2.73, 2.93], "Ti": [2.99, 3.0]}, "next_atom_beyond_those_A": 3.14, "Voronoi_volume_A3": 16.1, "from_the_nearest_Ti_site_A": 0.5, "Bader_charge_e": 0.07}, "emptiest_Ti_site_before_it_was_emptied": {"height_A": 1.96, "neighbours_A": {"Si": [2.47, 2.54, 2.59, 2.59, 2.62, 2.71, 2.73, 2.79, 2.8, 2.91], "Ti": [3.12, 3.13, 3.23]}, "next_atom_beyond_those_A": 4.03, "Voronoi_volume_A3": 14.3}, "nearest_atom_to_that_site_now_A": 2.3, "Zn_to_that_A": 4.13, "host_atoms_well_off_their_sites": 2, "over_the_lowest_form_eV": {"r²SCAN": 3.03}}], "main_hops": [{"hop": 1, "between_forms": ["G", "E"], "atoms_that_move_A": [["Zn", 3.3], ["Si", 1.0]], "Zn_at_the_top": {"height_A": 0.55, "neighbours_A": {"Si": [2.27, 2.28, 2.33]}, "next_atom_beyond_those_A": 2.63, "Voronoi_volume_A3": 17.0, "Bader_charge_e": -0.17}, "top_over_its_two_ends_eV": {"r²SCAN": [0.19, 0.67]}, "top_over_the_lowest_form_eV": {"r²SCAN": 0.9}}, {"hop": 2, "between_forms": ["H", "F"], "atoms_that_move_A": [["Zn", 3.0], ["Si", 1.75]], "Zn_at_the_top": {"height_A": 0.73, "neighbours_A": {"Si": [2.32, 2.42, 2.43, 2.48, 2.51]}, "next_atom_beyond_those_A": 2.9, "Voronoi_volume_A3": 15.9, "Bader_charge_e": 0.08}, "top_over_its_two_ends_eV": {"r²SCAN": [0.64, 1.31]}, "top_over_the_lowest_form_eV": {"r²SCAN": 1.88}}, {"hop": 3, "between_forms": ["D", "K"], "atoms_that_move_A": [["Ti", 2.22], ["Si", 1.07], ["Si", 0.91], ["Si", 0.85]], "Ti_at_the_top": {"height_A": 0.97, "neighbours_A": {"Si": [2.37, 2.37, 2.54, 2.62, 2.65, 2.86]}, "next_atom_beyond_those_A": 3.29, "Voronoi_volume_A3": 17.2, "Bader_charge_e": 1.22}, "top_over_its_two_ends_eV": {"r²SCAN": [3.19, 0.21]}, "top_over_the_lowest_form_eV": {"r²SCAN": 3.25}}, {"hop": 4, "between_forms": ["I", "J"], "atoms_that_move_A": [["Ti", 2.71], ["Si", 1.37], ["Si", 1.19], ["Si", 0.91]], "Ti_at_the_top": {"height_A": 1.36, "neighbours_A": {"Si": [2.41, 2.43, 2.51, 2.6, 2.77, 2.79, 2.88]}, "next_atom_beyond_those_A": 3.16, "Voronoi_volume_A3": 16.8, "Bader_charge_e": 1.25}, "top_over_its_two_ends_eV": {"r²SCAN": [1.57, 1.48]}, "top_over_the_lowest_form_eV": {"r²SCAN": 3.53}}], "lowest_route_along_[1-10]": {"highest_hop": 3, "migration_barrier_eV": {"r²SCAN": 3.25, "PBEsol": 3.49, "RPBE": 3.15}}, "lowest_route_along_the_normal_to_[1-10]": {"hops_in_a_repeat": 19, "repeat_A": {"[1-10]": 1.16, "normal to [1-10]": 7.52}, "highest_hop": 4, "migration_barrier_eV": {"r²SCAN": 3.53, "PBEsol": 3.62, "RPBE": 3.34}}}], "result": {"in the perfect crystal": {"migration_barrier_eV": {"r²SCAN": 3.84, "PBEsol": 3.86, "RPBE": 3.57}}, "along [1-10]": {"migration_barrier_eV": {"r²SCAN": 3.25, "PBEsol": 3.49, "RPBE": 3.15}}, "along the normal to [1-10]": {"migration_barrier_eV": {"r²SCAN": 3.53, "PBEsol": 3.62, "RPBE": 3.34}}, "segregation_energy_eV_negative_if_bound": {"r²SCAN": -3.21, "PBEsol": -3.1, "RPBE": -2.89}, "easiest_top_over_the_lowest_state_in_the_perfect_crystal_eV": {"r²SCAN": 0.04, "PBEsol": 0.39, "RPBE": 0.26}, "easiest_direction_less_the_perfect_crystal_eV": {"r²SCAN": -0.59, "PBEsol": -0.36, "RPBE": -0.42}, "agreement": "The methods agree on the sign. In r²SCAN, PBEsol and RPBE the migration barrier is lower along the boundary. They span 0.23 eV, or 39% of the largest.", "with_the_segregation_energy_counted": {"about": "That difference plus the segregation energy is the change in the activation energy of the flux that this defect carries, while it's dilute and in equilibrium with the perfect crystal. A strongly bound one soon fills its sites, and then gains less. Another defect may carry more.", "easiest_direction_less_the_perfect_crystal_eV": {"r²SCAN": -3.8, "PBEsol": -3.46, "RPBE": -3.31}, "agreement": "The methods agree on the sign. In r²SCAN, PBEsol and RPBE that flux has a lower activation energy along the boundary. They span 0.49 eV, or 13% of the largest."}, "log10_rates": {"about": "The common logarithm of (kT/h) exp(−E/kT), per second, with that migration barrier as E. The prefactor is assumed, and entropies and correlation are left out, so it may be off by a few powers of ten. It's for a defect that is already there.", "at_100_C": {"easiest direction": {"r²SCAN": -31.0, "PBEsol": -34.2, "RPBE": -29.7, "spread": 4.5}, "perfect crystal": {"r²SCAN": -39.0, "PBEsol": -39.2, "RPBE": -35.3, "spread": 3.9}}, "at_400_C": {"easiest direction": {"r²SCAN": -11.2, "PBEsol": -13.0, "RPBE": -10.4, "spread": 2.6}, "perfect crystal": {"r²SCAN": -15.6, "PBEsol": -15.8, "RPBE": -13.6, "spread": 2.2}}}}, "structures": {"of": "Zn in place of Ti, with one Ti vacancy, at the boundary, relaxed in r²SCAN", "cell_A": [[9.5151, 0.0, 0.0], [3.6002, 7.5218, 0.0], [0.0, 0.0, 28.5201]], "boundary_at_z_A": 14.26, "symbols": "Si Si Si Si Si Si Si Si Si Si Si Si Ti Ti Ti Ti Ti Ti Ti Ti Si Si Si Si Si Si Si Si Si Si Si Si Si Si Si Si Si Si Si Si Si Si Si Si Si Si Si Si Si Si Si Si Si Si Si Si Si Si Si Si Si Si Si Si Si Si Si Si Si Si Si Si Si Si Si Si Si Si Si Si Si Si Si Si Si Si Si Si Si Si Si Si Si Si Si Si Si Si Si Si Si Si Si Si Ti Ti Ti Ti Ti Ti Ti Ti Ti Ti Ti Ti Ti Ti Ti Ti Ti Ti Ti Ti Ti Ti Ti Ti Ti Ti Ti Ti Ti Ti Ti Ti Ti Ti Ti Ti Ti Ti Zn", "lowest_form_A": [[0.09, 6.03, 0.62], [2.33, 2.71, 0.8], [2.41, 7.12, 0.99], [1.09, 3.11, 26.73], [-0.12, 5.99, 26.88], [1.19, 0.91, 28.02], [4.85, 6.03, 0.62], [7.09, 2.71, 0.8], [7.17, 7.12, 0.99], [5.85, 3.11, 26.73], [4.64, 5.99, 26.88], [5.94, 0.91, 28.02], [-0.02, 3.61, 1.32], [1.09, 0.76, 1.96], [3.6, 1.86, 27.32], [2.4, 4.92, 28.02], [4.74, 3.61, 1.32], [5.85, 0.76, 1.96], [8.36, 1.86, 27.32], [7.16, 4.92, 28.02], [2.35, 4.87, 2.14], [3.52, 1.9, 2.77], [0.04, 5.92, 3.02], [1.17, 3.08, 3.52], [1.13, 0.72, 4.51], [1.17, 5.33, 5.15], [3.58, 1.82, 5.28], [3.6, 6.44, 5.87], [3.53, 4.12, 6.87], [-0.06, 1.2, 7.46], [1.24, 5.23, 7.65], [2.41, 2.31, 8.23], [2.32, -0.01, 9.23], [2.36, 4.61, 9.87], [0.04, 1.06, 9.99], [0.1, 5.72, 10.51], [0.03, 3.38, 11.48], [1.18, 0.28, 12.24], [2.55, 4.38, 12.46], [3.62, 2.0, 13.19], [3.62, 6.1, 13.88], [5.15, 0.76, 15.3], [1.15, 4.95, 14.99], [1.24, 0.42, 15.23], [1.29, 2.67, 16.33], [0.03, 5.7, 16.97], [3.53, 1.63, 17.11], [2.42, 4.49, 17.68], [2.46, 6.8, 18.71], [2.44, 2.19, 19.31], [0.0, 5.72, 19.49], [-0.0, 1.09, 20.07], [0.05, 3.41, 21.07], [3.63, 6.31, 21.66], [2.36, 2.32, 21.85], [1.19, 5.2, 22.41], [1.26, 7.51, 23.42], [1.24, 2.9, 24.04], [3.56, 6.44, 24.19], [3.54, 1.8, 24.78], [3.61, 4.06, 25.82], [2.39, 7.05, 26.36], [7.11, 4.87, 2.14], [8.28, 1.9, 2.77], [4.8, 5.92, 3.02], [5.92, 3.08, 3.52], [5.89, 0.72, 4.5], [5.93, 5.34, 5.14], [8.34, 1.81, 5.28], [8.36, 6.44, 5.86], [8.3, 4.13, 6.86], [4.71, 1.21, 7.43], [5.98, 5.24, 7.63], [7.17, 2.32, 8.18], [7.1, 0.03, 9.22], [7.14, 4.62, 9.76], [4.75, 1.12, 9.91], [4.82, 5.72, 10.67], [4.75, 3.33, 11.52], [5.87, 0.46, 12.01], [6.86, 4.54, 12.28], [8.47, 1.59, 12.61], [6.8, 7.06, 13.87], [8.46, 1.59, 14.92], [5.96, 4.87, 14.83], [1.28, 7.29, 13.94], [6.06, 2.7, 16.38], [4.81, 5.54, 16.95], [8.27, 1.57, 17.28], [7.13, 4.5, 17.78], [7.21, 6.84, 18.76], [7.16, 2.21, 19.38], [4.76, 5.71, 19.5], [4.74, 1.11, 20.1], [4.8, 3.42, 21.09], [8.4, 6.33, 21.67], [7.12, 2.31, 21.87], [5.94, 5.21, 22.43], [6.02, 7.52, 23.43], [5.99, 2.9, 24.06], [8.32, 6.44, 24.19], [8.3, 1.8, 24.77], [8.37, 4.06, 25.82], [7.15, 7.06, 26.36], [2.39, 7.05, 3.68], [3.53, 4.17, 4.32], [1.18, 2.96, 6.07], [2.35, 0.07, 6.66], [3.59, 6.36, 8.44], [0.0, 3.46, 9.0], [2.38, 2.23, 10.82], [2.41, 6.81, 11.46], [1.1, 2.68, 13.72], [3.57, 3.84, 15.36], [2.54, 6.77, 16.16], [1.21, 0.44, 17.88], [0.05, 3.37, 18.5], [2.4, 4.56, 20.26], [1.24, 7.47, 20.87], [0.01, 1.15, 22.62], [3.59, 4.07, 23.25], [1.23, 5.25, 24.96], [1.19, 0.7, 25.58], [7.14, 7.06, 3.68], [8.29, 4.17, 4.32], [5.94, 2.97, 6.06], [7.11, 0.06, 6.65], [8.35, 6.39, 8.42], [4.76, 3.49, 8.99], [7.12, 2.29, 10.71], [7.16, 6.92, 11.39], [6.12, 2.56, 13.71], [8.34, 3.93, 15.64], [7.12, 6.68, 16.27], [5.94, 0.5, 17.93], [4.79, 3.35, 18.54], [7.16, 4.58, 20.3], [5.99, 7.47, 20.89], [4.76, 1.16, 22.64], [8.35, 4.07, 23.24], [5.99, 5.25, 24.97], [5.95, 0.7, 25.58], [-0.34, 5.41, 13.0]], "top_of_the_easiest_route_A": [[0.09, 6.03, 0.62], [2.33, 2.71, 0.8], [2.41, 7.12, 0.99], [1.09, 3.11, 26.73], [-0.12, 5.99, 26.88], [1.19, 0.91, 28.02], [4.85, 6.03, 0.62], [7.09, 2.71, 0.8], [7.17, 7.12, 0.99], [5.85, 3.11, 26.73], [4.64, 5.99, 26.88], [5.94, 0.91, 28.02], [-0.02, 3.61, 1.32], [1.09, 0.76, 1.96], [3.6, 1.86, 27.32], [2.4, 4.92, 28.02], [4.74, 3.61, 1.32], [5.85, 0.76, 1.96], [8.36, 1.86, 27.32], [7.16, 4.92, 28.02], [2.35, 4.86, 2.14], [3.52, 1.87, 2.76], [0.04, 5.9, 3.01], [1.18, 3.04, 3.51], [1.13, 0.67, 4.5], [1.17, 5.27, 5.12], [3.58, 1.76, 5.26], [3.62, 6.36, 5.84], [3.54, 4.04, 6.85], [-0.05, 1.11, 7.42], [1.25, 5.14, 7.61], [2.43, 2.2, 8.18], [2.35, -0.13, 9.2], [2.38, 4.5, 9.82], [0.06, 0.95, 9.92], [0.14, 5.55, 10.38], [-0.01, 3.2, 11.46], [1.19, 0.14, 12.16], [2.71, 4.39, 12.48], [3.63, 1.51, 12.67], [3.53, 6.29, 13.84], [3.33, 1.65, 14.96], [1.17, 5.16, 14.95], [0.78, 0.92, 15.42], [1.26, 3.0, 16.39], [0.04, 5.74, 17.04], [3.59, 1.45, 17.32], [2.42, 4.62, 17.76], [2.46, 6.91, 18.76], [2.41, 2.31, 19.35], [-0.0, 5.81, 19.53], [-0.0, 1.18, 20.11], [0.04, 3.49, 21.1], [3.62, 6.39, 21.7], [2.36, 2.38, 21.87], [1.18, 5.27, 22.44], [1.26, 7.57, 23.44], [1.24, 2.94, 24.06], [3.56, 6.48, 24.21], [3.54, 1.83, 24.78], [3.6, 4.08, 25.83], [2.39, 7.07, 26.38], [7.11, 4.86, 2.13], [8.28, 1.87, 2.76], [4.79, 5.9, 3.01], [5.94, 3.04, 3.5], [5.88, 0.68, 4.49], [5.94, 5.27, 5.12], [8.34, 1.76, 5.26], [8.37, 6.37, 5.83], [8.3, 4.06, 6.84], [4.72, 1.11, 7.4], [5.98, 5.14, 7.6], [7.19, 2.22, 8.14], [7.1, -0.09, 9.16], [7.13, 4.49, 9.72], [4.74, 0.96, 9.92], [4.83, 5.61, 10.62], [4.76, 3.25, 11.49], [5.99, 0.21, 11.91], [7.11, 4.18, 12.22], [8.52, 1.36, 12.6], [8.23, 7.16, 13.93], [8.16, 1.66, 14.83], [5.94, 4.53, 14.32], [6.21, 0.38, 15.53], [5.92, 2.74, 16.31], [4.78, 5.62, 17.18], [8.28, 1.74, 17.27], [7.1, 4.62, 17.67], [7.22, 6.92, 18.67], [7.16, 2.33, 19.39], [4.75, 5.78, 19.58], [4.72, 1.18, 20.12], [4.8, 3.48, 21.1], [8.39, 6.4, 21.68], [7.11, 2.38, 21.88], [5.95, 5.27, 22.43], [6.01, 7.57, 23.43], [5.99, 2.94, 24.07], [8.32, 6.48, 24.2], [8.3, 1.83, 24.78], [8.36, 4.08, 25.83], [7.15, 7.07, 26.37], [2.39, 7.02, 3.68], [3.54, 4.12, 4.3], [1.18, 2.89, 6.06], [2.37, -0.02, 6.63], [3.6, 6.26, 8.41], [0.02, 3.34, 8.96], [2.36, 2.12, 10.73], [2.44, 6.69, 11.33], [1.23, 2.7, 13.71], [3.61, 4.11, 15.44], [2.56, 6.87, 16.21], [1.16, 0.59, 17.95], [0.04, 3.47, 18.56], [2.4, 4.65, 20.31], [1.22, 7.55, 20.89], [0.01, 1.21, 22.65], [3.59, 4.12, 23.26], [1.23, 5.28, 24.97], [1.2, 0.72, 25.58], [7.14, 7.02, 3.67], [8.3, 4.12, 4.3], [5.94, 2.9, 6.04], [7.12, -0.02, 6.62], [8.34, 6.28, 8.38], [4.76, 3.36, 8.96], [7.14, 2.14, 10.68], [7.18, 6.66, 11.42], [5.96, 2.22, 13.64], [8.32, 4.07, 15.54], [6.0, 6.71, 15.23], [6.0, 0.57, 18.02], [4.79, 3.42, 18.54], [7.15, 4.68, 20.26], [6.0, 7.55, 20.88], [4.77, 1.22, 22.65], [8.35, 4.12, 23.26], [5.99, 5.28, 24.96], [5.95, 0.72, 25.59], [-0.03, 5.25, 12.84]]}, "notes_on_the_results": {"doubts": ["For Zn in place of Ti, with one Ti vacancy, at the boundary: at its highest point along the normal to [1-10] the two sides have sheared by 0.4 Å, which one defect couldn't do to a wide boundary, so that barrier may depend on the cell's width.", "For Zn in place of Ti, with one Ti vacancy, at the boundary: its route along the normal to [1-10] passes a form with an atom on another element's site, and such routes weren't sought systematically."]}, "run_times": ["search for forms and paths on the learned potential PET-MAD, 3 runs (143 atoms): 26 to 7,637 s each on 16 vCPUs (AMD EPYC, AMD EPYC 9755).", "r²SCAN relaxations of forms, paths and saddles in the DFT code, 30 runs (143 atoms): 11 to 247 s each on one H100.", "force constants on the learned potential PET-MAD, from which DFT's optimiser starts, 21 runs (143 atoms): 38 to 619 s each on 8 vCPUs (AMD EPYC, AMD EPYC 9755, Intel Xeon).", "search for forms and paths on the learned potential PET-MAD, 29 runs (95 to 143 atoms): 2 to 2,808 s each on 8 vCPUs (AMD EPYC, AMD EPYC 9755, Intel Xeon).", "r²SCAN single point, with a search for lower electronic states, in the DFT code, 17 runs (143 to 384 atoms): 28 to 75 s each on one H100.", "PBEsol stresses of the perfect crystal, for its lattice, in the DFT code (6 atoms): 76 s on 16 vCPUs (AMD EPYC).", "PBEsol single point, with a search for lower electronic states, in the DFT code, 5 runs (143 to 144 atoms): 19 to 26 s each on one H100.", "RPBE stresses of the perfect crystal, for its lattice, in the DFT code (6 atoms): 59 s on 16 vCPUs (AMD EPYC).", "RPBE single point, with a search for lower electronic states, in the DFT code, 5 runs (143 to 144 atoms): 17 to 23 s each on one H100.", "r²SCAN single point, with a search for lower electronic states, in the DFT code (144 atoms): 26 s on one H200.", "r²SCAN relaxations of forms, paths and saddles in the DFT code, 9 runs (95 atoms): 126 to 1,140 s each on 8 vCPUs (AMD EPYC 9755).", "r²SCAN single point, with a search for lower electronic states, in the DFT code, 8 runs (95 to 96 atoms): 278 to 524 s each on 8 vCPUs (AMD EPYC, AMD EPYC 9755).", "PBEsol single point, with a search for lower electronic states, in the DFT code, 3 runs (95 to 96 atoms): 115 to 194 s each on 8 vCPUs (AMD EPYC, AMD EPYC 9755).", "RPBE single point, with a search for lower electronic states, in the DFT code, 3 runs (95 to 96 atoms): 99 to 191 s each on 8 vCPUs (AMD EPYC, AMD EPYC 9755).", "r²SCAN relaxation (95 atoms): 75 s on 8 vCPUs (AMD EPYC 9755).", "r²SCAN relaxation (383 atoms): 18 s on one H100."]}